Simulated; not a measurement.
{"title": "A matched pair for the selective deposition of Ru: Ru(tmm)(CO)₃, with BuSH as the inhibitor, on TiC(100) and on SiO₂", "precursor": "Ru(tmm)(CO)₃ [tricarbonyl(trimethylenemethane)ruthenium]", "inhibitor": "BuSH [butanethiol]", "series": ["Selective deposition: Ru(tmm)(CO)₃ [tricarbonyl(trimethylenemethane)ruthenium], after BuSH [butanethiol], on two surfaces. The first is each member in turn, and the second is amorphous SiO₂ with 4.1 OH per nm²"], "method": "Plane-wave PAW DFT, on periodic slabs. Learned potentials quenched any glass and proposed the poses and paths, and r²SCAN+rVV10 refined the lowest, so it gives the structures, bond lengths and charges. The other functionals' energies are single points on those structures, with hybrids only where the slab has a gap. A lower pose or path may exist, and only a few sorts of first reaction were searched. On a layer those were up to three sorts at what is left of the surface, and one attack on the inhibitor.", "known_errors": "Such calculations failed our test of whether they predict a measured selectivity. A kinetic rule, which we fixed beforehand, turned their energies into a call of growth on one surface, on the other, or with no selectivity. It was right for 22 of 50 published cases (44%), where always saying “no selectivity” is right for 25. Of the 25 selective cases it got 6 and had 3 backwards, and it called 9 of the other 25 selective. Where all the functionals agreed it was right for 19 of 38. On 24 further cases it got 11, as does that same guess. This tests the slabs, the energies and that rule together, and says nothing of any one energy's accuracy. The simpler comparisons of rates that are given here weren't tested themselves, and neither they nor the methods' agreement should be read as a forecast of whether or where a film grows. Each surface is one small, ideal patch, which is taken to stay as it is. A rate is that of the most reactive site that was found, however scarce, so a face with few such sites can seem as reactive as one with many. Steps, grain boundaries, dirt, later reactions, the precursor's decomposition in the gas and the growth of nuclei are left out, so a ratio of first steps' rates isn't a film's selectivity. This method's transition states missed our check against measurements: r²SCAN+rVV10 put 18 of 19, mostly of small molecules on silicon and metals, lower against the gas than experiments do, and was off by 0.38 eV on average (76% of their mean size, or 3.7 decades in a rate at 250 °C), and rev-vdW-DF2 by 0.30 eV (59%). A second check judged r²SCAN+rVV10's mean errors by pass marks that we fixed beforehand. Its measurements are mostly of small molecules, and its desorptions mostly of weakly bound ones, near 200 K. The 55 free-energy barriers to desorption from metals were 22% off, mostly too high, which passes, but is no better than guessing one value for all (rev-vdW-DF2 was 30% off, mostly too low, and misses). Without Au and Ag r²SCAN+rVV10's error is 32%, which would miss. The 31 on bare oxides and graphite were 18% off, which passes (rev-vdW-DF2 was 29% off, and misses). The 20 prefactors of desorption were 1.5 decades off, mostly too high, which only just passes, but is no better than guessing one value for all. The 16 free-energy barriers to a first reaction on metals were 26% off, mostly too low, which misses (rev-vdW-DF2 was 26% off, mostly too low, and misses). The 14 free-energy barriers to a layer's decomposition on metals were 51% off, mostly too high, which misses, and is no better than guessing one value for all (rev-vdW-DF2 was 50% off, and misses). The worst was four times too high, in a perfect layer that left its fragments no free site, and 3 more layers gave no value. The 10 chances that a precursor reacts at a collision were 4.2 decades off, too high in 8, which misses, and is no better than guessing one value for all (rev-vdW-DF2 was 4.0 decades off, too high in 8, and misses). About half of those references are our estimates from the dose that saturates a face, whereas the calculation is for its best site. The 12 chances that H₂ or CH₄ reacts at a collision with a metal were 1.6 decades off, too high in 12, which passes (rev-vdW-DF2 was 1.0 decades off, too high in 10, and passes). The 43 full layers' densities were 27% off, which misses. On metals the outcome was right for 42 of 43 molecules that react on heating, and 18 of 27 that leave whole, which misses. Another 5 of its slowest cases hadn't ended. No rate was checked for a precursor of Mo, Ru or Hf, on a native oxide, or for any precursor on a layer. The SiO₂ slab isn't in its lowest form. The values here count from the slab as it was prepared, unless they say otherwise.", "definitions": "Energies are electronic ones, in eV, with no zero-point term. A binding energy, a top and a reaction energy count from the surface and the molecule apart, and are negative where they lie lower. A reaction's top is its highest saddle, or what stands in for one, and its products may lie higher still. Its barrier is that top above the whole molecule's bound state, as it's given. No barrier was searched between that state and the gas or a path's start, so the desorption barrier is taken as the binding's size. A reaction's values are those of the site where its path was followed, and its product may lie lower at another. A table of the fastest reaction's rates takes each method's own fastest at each temperature. But on a layer each reaction's way in from the gas was followed too, and gives the top where it's the harder step. A layer's loss counts from the intact layer, with any co-reactant apart. It's that of one of the better-held molecules, so a weaker one may go sooner, and the last ones later. A method that has no value for it is given r²SCAN+rVV10's in the fates. Those and the uptakes are a freshly dosed layer's, before any co-reactant. A star marks what is bound to the surface, and ·H a molecule or ligand that has taken up a hydrogen.", "rates": {"about": "Rates are by transition-state theory, from each named method's energies on r²SCAN+rVV10's structures, with a value for each temperature. The spread is the range of the methods' logarithms. rev-vdW-DF2 and optB88-vdW are close kin, so their agreement shows little. Gases are ideal, with their translation, rigid rotation, symmetry number and spin. Calculated vibrations are r²SCAN+rVV10's harmonic ones, of the whole molecule and of the surface's light atoms that it engages. A small imaginary one counts as real, and any under 50 cm⁻¹ is raised to that. Estimated vibrations come from a rule of ours, which turns a gas's rigid motions into soft vibrations and is fitted to calculated ones, so their prefactors are only typical ones. On 919 calculated states, most of them outside that fit, it misses the free energy's thermal part by 12% on average (about 13-fold in a rate at 280 °C), and by far more with bulky ligands, so it's shifted to match a like calculated state where there is one. For a bulky precursor that is bonded or reacting on an insulator's layer, that shift instead comes from fits of ours to how tightly its structure is held, made on about 4,000 calculated states. With each face left out in turn, they miss those states' thermal part by 5% on average (about threefold in a rate at 250 °C). They're less sure in the most crowded states, and at a top that is no saddle. On a conductor's layer the same fits are used, and are less sure, since they were made on insulators. They're corrected there by half of their mean miss on the clean face, for that precursor or else for others. Every site is taken to cover 0.2 nm², to match the calculated one, to ignore its neighbours and to trap each molecule that strikes it while it's empty. Desorption follows from that by detailed balance. “At once” marks a constant over kT/h, about 10¹³ s⁻¹, where this theory fails and no spread is given. A reaction's rate is how fast an unreacted site is converted for good, if that were its only reaction. A product can fall back until its by-product leaves, or until a further step uses it up, which is assumed to take a second. Only the time that a site spends unreacted is counted, so a rate can exceed that step's. A layer's group that leaves as a molecule counts as lost only once it's in the gas. The rate includes the wait for a molecule, so it can't exceed the collisions, and methods that all reach that limit may still differ on the barrier. Tunnelling, other conformers and a weakly bound molecule's free gliding are left out, so the spread isn't the whole error. These are single steps on an ideal face, and not rates of growth.", "celsius": [150, 250, 350], "pressures_Pa": {"precursor": 10, "inhibitor": 100}}, "surfaces": {"TiC(100)": {"is": "bare TiC(100)", "work_function_eV": {"r²SCAN+rVV10": 4.5}}, "SiO₂": {"is": "amorphous SiO₂ with 4.1 OH per nm²", "note": "This is one patch of 1.5 nm² of one glass, whose sites differ from each other and from other patches'. It has strained small rings, and hollows about 5 Å deep.", "its_form_here": "These are the values of another form of the surface, 0.02 eV below the prepared one in r²SCAN+rVV10, to which it relaxed once a molecule was taken off.", "slab's_band_edges_from_the_vacuum_eV": {"r²SCAN+rVV10": {"highest_filled": -7.92, "lowest_empty": -1.73}, "HSE06-D3(BJ)": {"highest_filled": -8.86, "lowest_empty": -1.55}}}}, "precursor_on_the_clean_surfaces": {"TiC(100)": {"cell": "1.21 nm², 104 atoms before the gas, 3×3 k-points and 540 eV", "doubts": ["Some of these results are doubtful; see the notes after them."], "whole_molecule": {"held_by": "2 bonds between its C and the face's C, 2 bonds between its O and the face's Ti, 3 bonds between its C and the face's Ti and 1 bond between its Ru and the face's C", "shortest_distances_Å": {"its C to the face's C": 1.4, "its O to the face's Ti": 2.09, "its C to the face's Ti": 2.32}, "its_most_stretched_bond": "C–O, by 13%", "bader_charge_of_the_bound_molecule_e": -1.04, "binding_energy_eV": {"r²SCAN+rVV10": -1.77, "rev-vdW-DF2": -1.47, "optB88-vdW": -1.49, "spread": "0.30 eV (17%)"}, "vibrations": "calculated", "desorption": {"log10_prefactor_per_second_at_250_C": 20.2, "log10_rate_constant_per_second": {"r²SCAN+rVV10": [0.2, 4.1, 6.6], "rev-vdW-DF2": [3.8, 7.0, 9.1], "optB88-vdW": [3.6, 6.8, 8.9], "spread": [3.6, 2.9]}}}, "fastest_reaction_by_r²SCAN+rVV10_at_250_C": {"equation": "Ru(tmm)(CO)₃ → Ru(tmm)(CO)₂* + CO* (one of its paths)", "doubts": ["Some of these results are doubtful; see the notes after them."], "sort": "scission of its Ru–CO bond", "lengths_at_its_top_Å": {"Ru–C, parting": 3.07}, "bader_charge_of_the_gas's_atoms_at_its_end_e": -1.06, "barrier_eV": {"rev-vdW-DF2": 1.0, "optB88-vdW": 1.02}, "top_eV": {"rev-vdW-DF2": -0.47, "optB88-vdW": -0.46}, "reaction_energy_eV": {"r²SCAN+rVV10": -2.13, "rev-vdW-DF2": -1.85, "optB88-vdW": -1.87, "spread": "0.28 eV (13%)"}, "vibrations": "calculated", "log10_prefactor_per_second_at_250_C": 13.4, "notes_on_the_results": {"doubts": ["Its reaction energy is that of a lower form of the product, to which no way was calculated."]}}, "log10_rate_of_the_fastest_reaction_per_site_per_second": {"r²SCAN+rVV10": [0.3], "rev-vdW-DF2": [0.8, -1.1], "optB88-vdW": [1.0, 0.8, -0.9]}, "other_reactions": [{"equation": "Ru(tmm)(CO)₃ → Ru(tmm)(CO)₂* + CO* (one of its paths)", "doubts": ["Some of these results are doubtful; see the notes after them."], "r²SCAN+rVV10": {"reaction_energy_eV": -1.46}, "notes_on_the_results": {"doubts": ["At 250 °C its product mostly falls back.", "Its reaction energy is that of a lower form of the product, to which no way was calculated."]}}, {"equation": "Ru(tmm)(CO)₃ → C₇H₅O₃Ru* + H*, by C–H scission", "doubts": ["Some of these results are doubtful; see the notes after them."], "r²SCAN+rVV10": {"top_eV": -0.11, "reaction_energy_eV": -0.41}, "notes_on_the_results": {"doubts": ["At 250 °C its product mostly falls back.", "Its reaction energy is that of a lower form of the product, to which no way was calculated."]}}], "notes_on_the_results": {"doubts": ["The search for poses also met a reacted state (Ru(tmm)(CO)₃ → RuC₇H₆O₂* + O*) at about -3.2 eV in r²SCAN+rVV10, below the bound molecule and every product on the surface that is given. No path to it is given, so the molecule may be held more firmly than these values and rates suggest."]}}, "SiO₂": {"cell": "1.45 nm², 101 atoms before the gas, 1×1 k-points and 540 eV", "whole_molecule": {"held_by": "1 hydrogen bond between its O and the face's H", "shortest_distances_Å": {"its O to the face's H": 2.04}, "bader_charge_of_the_bound_molecule_e": 0.04, "binding_energy_eV": {"r²SCAN+rVV10": -0.86, "rev-vdW-DF2": -0.73, "optB88-vdW": -1.06, "HSE06-D3(BJ)": -0.93, "ωB97M-V": -0.89, "spread": "0.33 eV (38%)"}, "vibrations": "calculated", "desorption": {"log10_prefactor_per_second_at_250_C": 17.6, "log10_rate_constant_per_second": {"r²SCAN+rVV10": [8.8, 10.5, 11.6], "rev-vdW-DF2": [10.3, 11.7, 12.7], "optB88-vdW": [6.3, 8.5, 9.9], "HSE06-D3(BJ)": [7.9, 9.8, 11.0], "ωB97M-V": [8.4, 10.2, 11.4], "spread": [4.0, 3.2, 2.8]}}}, "fastest_reaction_by_r²SCAN+rVV10_at_250_C": {"equation": "O–H* + Ru(tmm)(CO)₃ → O–Ru(CO)₃(tmm·H)*", "doubts": ["Some of these results are doubtful; see the notes after them."], "sort": "addition of the face's O–H to its tmm ligand and its Ru", "lengths_at_its_top_Å": {"O–H, parting": 1.51, "H–C, forming": 1.3, "Ru–O, forming": 3.41}, "bader_charge_of_the_gas's_atoms_at_its_end_e": 0.73, "barrier_eV": {"r²SCAN+rVV10": 1.03, "rev-vdW-DF2": 0.96, "optB88-vdW": 0.96, "HSE06-D3(BJ)": 1.05, "ωB97M-V": 1.02, "spread": "0.09 eV (9%)"}, "top_eV": {"r²SCAN+rVV10": 0.17, "rev-vdW-DF2": 0.24, "optB88-vdW": -0.1, "HSE06-D3(BJ)": 0.12, "ωB97M-V": 0.13, "spread": "0.34 eV (200%)"}, "reaction_energy_eV": {"r²SCAN+rVV10": -1.23, "rev-vdW-DF2": -1.05, "optB88-vdW": -1.39, "HSE06-D3(BJ)": -1.19, "ωB97M-V": -1.33, "spread": "0.34 eV (28%)"}, "vibrations": "calculated", "log10_prefactor_per_second_at_250_C": 12.0, "notes_on_the_results": {"doubts": ["By r²SCAN+rVV10 at 250 °C its product mostly falls back, so its rate rests on the assumed further step, and would be higher if that is quicker.", "Its reaction energy is that of a lower form of the product, to which no way was calculated."]}}, "log10_rate_of_the_fastest_reaction_per_site_per_second": {"r²SCAN+rVV10": [-3.4, -3.8, -5.5], "rev-vdW-DF2": [-4.3, -5.5, -6.9], "optB88-vdW": [-0.3, -2.2, -4.2], "HSE06-D3(BJ)": [-2.8, -4.1, -5.8], "ωB97M-V": [-3.0, -3.0, -4.6], "spread": [4.0, 3.3, 2.7]}, "other_reactions": [{"equation": "Ru(tmm)(CO)₃ → Ru(tmm)(CO)₂* + CO", "doubts": ["Some of these results are doubtful; see the notes after them."], "r²SCAN+rVV10": {"reaction_energy_with_the_by_product_in_the_gas_eV": 0.93}, "notes_on_the_results": {"doubts": ["Its saddle is very loose, or another motion's."]}}]}}, "inhibitor_on_the_clean_surfaces": {"TiC(100)": {"cell": "1.21 nm², 104 atoms before the gas, 3×3 k-points and 510 eV", "whole_molecule": {"held_by": "1 bond between its S and the face's Ti", "shortest_distances_Å": {"its S to the face's Ti": 2.7}, "bader_charge_of_the_bound_molecule_e": -0.02, "binding_energy_eV": {"r²SCAN+rVV10": -1.03, "rev-vdW-DF2": -0.95, "optB88-vdW": -1.07, "spread": "0.12 eV (12%)"}, "vibrations": "calculated", "desorption": {"log10_prefactor_per_second_at_250_C": 17.5, "log10_rate_constant_per_second": {"r²SCAN+rVV10": [6.4, 8.6, 10.0], "rev-vdW-DF2": [7.3, 9.3, 10.6], "optB88-vdW": [5.9, 8.1, 9.6], "spread": [1.4, 1.0]}}}, "fastest_reaction_by_r²SCAN+rVV10_at_250_C": {"equation": "BuSH → SBu* + H*, by S–H scission", "doubts": ["Some of these results are doubtful; see the notes after them."], "sort": "scission of its S–H bond", "lengths_at_its_top_Å": {"S–H, parting": 1.59}, "bader_charge_of_the_gas's_atoms_at_its_end_e": -0.16, "barrier_eV": {"r²SCAN+rVV10": 0.32, "rev-vdW-DF2": 0.33, "optB88-vdW": 0.37, "spread": "0.05 eV (16%)"}, "top_eV": {"r²SCAN+rVV10": -0.71, "rev-vdW-DF2": -0.62, "optB88-vdW": -0.7, "spread": "0.09 eV (13%)"}, "vibrations": "calculated", "log10_prefactor_per_second_at_250_C": 12.6, "notes_on_the_results": {"doubts": ["By r²SCAN+rVV10 at 250 °C its product mostly falls back, so its rate rests on the assumed further step, and would be higher if that is quicker.", "Its reaction energy is that of a lower form of the product, to which no way was calculated."]}}, "log10_rate_of_the_fastest_reaction_per_site_per_second": {"r²SCAN+rVV10": [5.4, 3.3, 0.7], "rev-vdW-DF2": [4.7, 1.4, -0.9], "optB88-vdW": [4.6, 1.4, -0.9], "spread": [0.8, 1.9, 1.6]}, "other_reactions": [{"equation": "BuSH → C₄H₉S* + H*, by C–H scission", "notes_on_the_results": {"doubts": ["At 250 °C its product mostly falls back."]}}]}, "SiO₂": {"cell": "1.45 nm², 101 atoms before the gas, 1×1 k-points and 540 eV", "whole_molecule": {"held_by": "2 hydrogen bonds between its S and the face's H", "shortest_distances_Å": {"its S to the face's H": 2.17}, "bader_charge_of_the_bound_molecule_e": 0.09, "binding_energy_eV": {"r²SCAN+rVV10": -0.94, "rev-vdW-DF2": -0.9, "optB88-vdW": -1.14, "HSE06-D3(BJ)": -1.03, "ωB97M-V": -0.94, "spread": "0.24 eV (26%)"}, "vibrations": "calculated", "desorption": {"log10_prefactor_per_second_at_250_C": 17.4, "log10_rate_constant_per_second": {"r²SCAN+rVV10": [7.6, 9.5, 10.8], "rev-vdW-DF2": [8.1, 9.9, 11.1], "optB88-vdW": [5.2, 7.5, 9.1], "HSE06-D3(BJ)": [6.5, 8.6, 10.0], "ωB97M-V": [7.6, 9.5, 10.8], "spread": [2.9, 2.4, 2.0]}}}, "fastest_reaction_by_r²SCAN+rVV10_at_250_C": {"equation": "OH* + BuSH → SBu* + H₂O", "sort": "condensation of its S–H with the face's O–H group", "lengths_at_its_top_Å": {"S–H, parting": 1.68, "Si–O, parting": 1.74, "H–O, forming": 1.16, "Si–S, forming": 2.47}, "barrier_eV": {"r²SCAN+rVV10": 1.61, "rev-vdW-DF2": 1.58, "optB88-vdW": 1.62, "HSE06-D3(BJ)": 1.64, "ωB97M-V": 1.73, "spread": "0.15 eV (9%)"}, "top_eV": {"r²SCAN+rVV10": 0.67, "optB88-vdW": 0.47, "HSE06-D3(BJ)": 0.61, "ωB97M-V": 0.79}, "desorption_barrier_of_the_by_product_eV": {"r²SCAN+rVV10": 0.2, "rev-vdW-DF2": 0.06, "optB88-vdW": 0.13, "HSE06-D3(BJ)": 0.06, "ωB97M-V": 0.17, "spread": "0.14 eV (70%)"}, "vibrations": "calculated", "log10_prefactor_per_second_at_250_C": 11.9}, "log10_rate_of_the_fastest_reaction_per_site_per_second": {"r²SCAN+rVV10": [-8.5, -7.0, -5.9], "rev-vdW-DF2": [-8.6, -7.1, -6.0], "optB88-vdW": [-6.6, -5.1, -4.3], "HSE06-D3(BJ)": [-7.8, -6.4, -5.4], "ωB97M-V": [-10.0, -8.1, -6.9], "spread": [3.4, 3.0, 2.6]}, "other_reactions": [{"equation": "BuSH → SBu* + H*, by S–H scission, opening one of the face's Si–O bonds", "notes_on_the_results": {"doubts": ["At 250 °C its product mostly falls back.", "A path with a saddle 0.12 eV lower was passed over, for its poorer product or its other stages."]}}]}}, "inhibitor_layers": {"TiC(100)": {"form": "a layer of C₄H₉S and H from BuSH, held by S–C bonds (BuSH → C₄H₉S* + H*)", "molecules_in_the_cell": 3, "height_Å": 5.2, "bonds_to_the_face": {"S–Ti": {"for_each_molecule": 2.0, "mean_Å": 2.55}, "S–C": {"for_each_molecule": 1.0, "mean_Å": 1.8}}, "share_of_the_face_hidden_from_above": 0.79, "widest_opening_from_above_Å": 2.4, "widest_opening_with_one_missing_Å": 4.6, "energy_of_adding_the_first_eV": {"r²SCAN+rVV10": -1.64, "rev-vdW-DF2": -1.45, "optB88-vdW": -1.45, "spread": "0.19 eV (12%)"}, "loss_by_heat": {"doubts": ["Some of these results are doubtful; see the notes after them."], "top_eV": {"r²SCAN+rVV10": 0.72, "rev-vdW-DF2": 0.7, "optB88-vdW": 0.65, "spread": "0.07 eV (10%)"}, "vibrations": "estimated", "log10_rate_of_crossing_its_top_per_molecule_per_second": {"r²SCAN+rVV10": [7.2, 8.6, 9.6], "rev-vdW-DF2": [7.4, 8.8, 9.7], "optB88-vdW": [8.2, 9.4, 10.2], "spread": [1.0, 0.8, 0.6]}, "notes_on_the_results": {"doubts": ["By r²SCAN+rVV10 at 250 °C its product mostly falls back, so its rate of crossing is an upper limit on its decomposing by this path.", "In C₄H₉S* → C₄H₉* + S* nothing was followed to the gas. Its products lie where the path ended, which may be far above their lowest places. So the molecule may decompose nearly as fast as it crosses that top.", "The layer is crowded, in that its weakest molecule gains 0.4 eV less than a lone one in r²SCAN+rVV10. Any one molecule's loss can relieve that, so a fast loss may only thin the layer."]}}}, "SiO₂": {"form": "a layer of C₄H₉S from BuSH, held by S–Si bonds, in place of some of the face's OH (BuSH + OH* → C₄H₉S* + H₂O)", "molecules_in_the_cell": 5, "molecules_per_nm2": 3.4, "height_Å": 3.5, "bonds_to_the_face": {"S–Si": {"for_each_molecule": 1.0, "mean_Å": 2.11}}, "share_of_the_face_hidden_from_above": 0.94, "widest_opening_from_above_Å": 1.6, "widest_opening_with_one_missing_Å": 2.4, "face's_protons_left_in_the_cell": {"O–H": 1}, "energy_of_adding_the_first_eV": {"r²SCAN+rVV10": 0.24, "rev-vdW-DF2": 0.19, "optB88-vdW": 0.06, "HSE06-D3(BJ)": 0.06, "ωB97M-V": 0.2, "spread": "0.18 eV (75%)"}, "notes_on_the_results": {"doubts": ["By r²SCAN+rVV10 this form wouldn't be taken up in 100 s at 100 Pa and then stay for a second, between 100 and 300 °C, so the layer may not form.", "At 200 °C, with the inhibitor at 100 Pa and what it gives off at 0.1 Pa, this layer's free energy is about 1.7 eV a cell above that of the clean face, by r²SCAN+rVV10 and a lone molecule's thermal terms. So it would fill only with more of the inhibitor, or less of that gas."]}}}, "precursor_on_a_full_layer": {"TiC(100)": {"note": "These take the layer as given, though r²SCAN+rVV10 doesn't show it to stay at 150 or 250 or 350 °C.", "cell": "1.21 nm², with 149 atoms in the slab and its layer, 2×2 k-points and a cutoff of 540 eV", "not_searched": ["The clean face's reaction Ru(tmm)(CO)₃ → C₇H₅O₃Ru* + H*, by C–H scission wasn't searched here."], "whole_molecule": {"held_by": "no bond or hydrogen bond, going by distances", "shortest_distances_Å": {"its O to the face's Ti": 2.64}, "height_of_its_Ru_above_the_undisturbed_layer's_highest_heavy_atom_Å": 0.9, "bader_charge_of_the_bound_molecule_e": -0.06, "binding_energy_eV": {"r²SCAN+rVV10": -0.63, "rev-vdW-DF2": -0.52, "optB88-vdW": -0.8, "spread": "0.28 eV (44%)"}, "vibrations": "estimated", "desorption": {"log10_prefactor_per_second_at_250_C": 17.6, "log10_rate_constant_per_second": {"r²SCAN+rVV10": [11.4, 12.6, "at once"], "rev-vdW-DF2": [12.6, "at once", "at once"], "optB88-vdW": [9.3, 10.9, 12.0], "spread": [3.3, null, null]}}}, "fastest_reaction_by_r²SCAN+rVV10_at_250_C": {"equation": "Ru(tmm)(CO)₃ → Ru(tmm)(CO)₂* + CO*", "doubts": ["Some of these results are doubtful; see the notes after them."], "sort": "scission of its Ru–CO bond", "lengths_at_its_top_Å": {"Ru–C, parting": 3.05}, "barrier_eV": {"r²SCAN+rVV10": 0.76, "rev-vdW-DF2": 0.75, "optB88-vdW": 0.75, "spread": "0.01 eV (1%)"}, "reaction_energy_eV": {"r²SCAN+rVV10": -0.53, "rev-vdW-DF2": -0.36, "optB88-vdW": -0.66, "spread": "0.30 eV (57%)"}, "vibrations": "estimated", "log10_prefactor_per_second_at_250_C": 11.8, "notes_on_the_results": {"doubts": ["By r²SCAN+rVV10 at 250 °C its product mostly falls back, so its rate rests on the assumed further step, and would be higher if that is quicker.", "Its saddle wasn't followed down to the reactants and the products."]}}, "log10_rate_of_the_fastest_reaction_per_site_per_second": {"r²SCAN+rVV10": [-8.8, -9.8, -10.5], "rev-vdW-DF2": [-10.8, -11.5, -11.9], "optB88-vdW": [-7.3, -8.6, -9.5], "spread": [3.5, 2.9, 2.4]}}, "SiO₂": "It wasn't calculated, since this layer isn't shown to stay at any of these temperatures, by any of the methods."}, "precursor_on_a_layer_with_one_molecule_missing": {"TiC(100)": {"note": "These take the layer as given, though r²SCAN+rVV10 doesn't show it to stay at 150 or 250 or 350 °C.", "cell": "1.21 nm², with 134 atoms in the slab and its layer, 2×2 k-points and a cutoff of 540 eV", "not_searched": ["The clean face's reaction Ru(tmm)(CO)₃ → C₇H₅O₃Ru* + H*, by C–H scission wasn't searched here."], "whole_molecule": {"held_by": "bonding of its C to the face's C, bonding of its O to the face's Ti, bonding of its C to the face's Ti and bonding of its Ru to the face's Ti", "shortest_distances_Å": {"its O to the face's Ti": 2.03, "its C to the face's C": 1.46}, "height_of_its_Ru_above_the_undisturbed_layer's_highest_heavy_atom_Å": -1.6, "bader_charge_of_the_bound_molecule_e": -1.64, "binding_energy_eV": {"r²SCAN+rVV10": -1.62, "rev-vdW-DF2": -1.39, "optB88-vdW": -1.5, "spread": "0.23 eV (14%)"}, "vibrations": "estimated", "desorption": {"log10_prefactor_per_second_at_250_C": 19.4, "log10_rate_constant_per_second": {"r²SCAN+rVV10": [1.4, 4.9, 7.2], "rev-vdW-DF2": [4.2, 7.1, 9.1], "optB88-vdW": [2.8, 6.0, 8.1], "spread": [2.8, 2.2, 1.9]}}}, "fastest_reaction_by_r²SCAN+rVV10_at_250_C": {"equation": "[C₄H₉S]* + Ru(tmm)(CO)₃ → [C₄H₉S]Ru(tmm)(CO)₂* + CO, where the inhibitor's group is in square brackets", "sort": "an attack at a lone pair of the inhibitor's S", "lengths_at_its_top_Å": {"Ru–C, parting": 3.04, "Ru–S, forming": 3.29}, "barrier_eV": {"r²SCAN+rVV10": 1.79, "rev-vdW-DF2": 1.76, "optB88-vdW": 1.63, "spread": "0.16 eV (9%)"}, "top_eV": {"r²SCAN+rVV10": 0.17, "rev-vdW-DF2": 0.37, "optB88-vdW": 0.13, "spread": "0.24 eV (141%)"}, "reaction_energy_with_the_by_product_in_the_gas_eV": {"r²SCAN+rVV10": 0.67, "rev-vdW-DF2": 0.79, "optB88-vdW": 0.52, "spread": "0.27 eV (40%)"}, "desorption_barrier_of_the_by_product_eV": {"r²SCAN+rVV10": 0.85, "rev-vdW-DF2": 0.77, "optB88-vdW": 0.74, "spread": "0.11 eV (13%)"}, "vibrations": "estimated", "log10_prefactor_per_second_at_250_C": 13.0}, "log10_rate_of_the_fastest_reaction_per_site_per_second": {"r²SCAN+rVV10": [-9.5, -5.4, -4.6], "rev-vdW-DF2": [-8.6, -6.9, -6.1], "optB88-vdW": [-6.6, -4.5, -4.1], "spread": [2.9, 2.4, 2.0]}, "other_reactions": [{"equation": "Ru(tmm)(CO)₃ → Ru(tmm)(CO)₂* + CO*", "r²SCAN+rVV10": {"reaction_energy_eV": -0.61}, "notes_on_the_results": {"doubts": ["At 250 °C its product mostly falls back."]}}]}, "SiO₂": "It wasn't calculated, since this layer isn't shown to stay at any of these temperatures, by any of the methods."}, "comparison": {"about": "These are calculated steps on ideal slabs, and no forecast of whether or where a film grows, even where the methods agree. A rule that we built on such steps called 22 of 50 published cases of selective deposition rightly (44%), where always saying “no selectivity” gets 25. What follows comes from the same states as the rates above. The precursor's uptake is how often an empty site gains it for at least a second. Where the bound molecule stays that long, every collision is assumed to count, less any that a calculated saddle before that state turns back. Otherwise it's the collisions times the chance of its likeliest reaction that leaves its central atom there. It has a range where a product can fall back or carry that atom off, or where the whole molecule, if it ignored its neighbours, would fill most sites but leaves within a second, as the further step that uses that state up takes a second or no time. Where r²SCAN+rVV10 has a by-product leave within that second, its calculated exit is the further step, and gives no range. By our own criterion the inhibitor stays where a lone molecule takes the layer's form within 100 s at 100 Pa, and then can't return to the gas within a second. A form that loses an H to a metal, or an acidic one to a bare metallic nitride's N or a metal's adsorbed O (whose hop to the metal is assumed), stays instead unless it's over 0.2 eV uphill in free energy, with that H adsorbed or gone as H₂ at 0.1 Pa, and always where we lack the H's energy. The layer is then taken to be complete, unless heat removes one of its molecules, or takes one over the top of a scission on a metal (other than a β hydrogen's), within a second, which may only thin it, and the precursor then has no rate. Nor has it where a form that wouldn't last crosses such a top, or loses one of two fragments other than H, sooner than it returns to the gas. Otherwise, where no form stays the surface is taken to be clean, though a few molecules may still break there, and where only another form does, whose layer wasn't calculated, the precursor has no rate. A layer is full by our own cut-off on what a further molecule gains, and a missing molecule's site is as it was before the inhibitor came. Further bonds, cross-links and reactions of a molecule's leftover ligands are left out, and only a few sorts of loss were searched. A form that has given off a by-product is assumed not to return, though on a hydroxylated oxide it might, by taking a neighbouring OH's proton.", "the_inhibitor's_fate": {"TiC(100)": {"r²SCAN+rVV10": ["thins or decomposes", "thins or decomposes", "thins or decomposes"], "rev-vdW-DF2": ["thins or decomposes", "thins or decomposes", "thins or decomposes"], "optB88-vdW": ["thins or decomposes", "thins or decomposes", "thins or decomposes"]}, "SiO₂": {"r²SCAN+rVV10": ["reacts too slowly to stay", "reacts too slowly to stay", "reacts too slowly to stay"], "rev-vdW-DF2": ["reacts too slowly to stay", "reacts too slowly to stay", "reacts too slowly to stay"], "optB88-vdW": ["reacts too slowly to stay", "reacts too slowly to stay", "reacts too slowly to stay"], "HSE06-D3(BJ)": ["reacts too slowly to stay", "reacts too slowly to stay", "reacts too slowly to stay"], "ωB97M-V": ["reacts too slowly to stay", "reacts too slowly to stay", "reacts too slowly to stay"]}}, "log10_of_the_precursor's_uptake_on_TiC(100)_over_that_on_SiO₂": {"without the inhibitor": {"r²SCAN+rVV10": [7.4, "6.7 to 8.0", "4.0 to 9.2"], "rev-vdW-DF2": ["6.0 to 8.5", "4.5 to 8.9", "2.3 to 9.3"], "optB88-vdW": ["2.0 to 4.5", "1.3 to 5.0", "-0.2 to 5.9"], "spread": [5.4, 5.4, 4.2]}}, "at_250_C": {"without the inhibitor": "By r²SCAN+rVV10, on TiC(100) the precursor is taken up by reacting (Ru(tmm)(CO)₃ → Ru(tmm)(CO)₂* + CO* (one of its paths)), at about 10^3 s⁻¹, or at about 10^4 s⁻¹ if the whole molecule, which fills most sites but leaves within a second, is used up at once. On TiC(100) a reaction whose path wasn't found could be faster. On SiO₂ the precursor is taken up by reacting (O–H* + Ru(tmm)(CO)₃ → O–Ru(CO)₃(tmm·H)*), at about 10^-4 s⁻¹. Its calculated uptake is at least tenfold faster on TiC(100) by all 3 methods."}}, "run_times": {"about": "Measured hours of all the calculations that this pair draws on, most of which other records share. A card is a GPU.", "programs": ["dft", "dft", "PET-MAD-S 1.6.0", "simple-dftd3 1.7"], "r²SCAN+rVV10": {"core_hours": 1666.75}, "rev-vdW-DF2": {"core_hours": 167.64}, "optB88-vdW": {"core_hours": 134.77}, "HSE06-D3(BJ)": {"core_hours": 1.42, "card_hours": 0.14}, "ωB97M-V": {"core_hours": 5.22, "card_hours": 0.27}, "searches, and other runs": {"core_hours": 556.41, "card_hours": 0.25}}}